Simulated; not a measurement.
{"formula": "YZr2In", "space_group": "Cmcm", "property": "orbital make-up of the electronic states", "method": {"name": "r²SCAN, with Löwdin's projections of the states", "program": "our DFT code", "known_error": "In our tests on 61 crystals, our DFT code and VASP agreed within 0.05 eV on a centre and 1 point on a share nine times in ten, but another choice of orbitals often changes a share by 10 to 60% of itself, and typically moves a centre by 0.1 eV, or by 0.3 for an early metal's d and 0.7 for a metal's p."}, "notes": ["Our DFT code projects the states on free atoms' orbitals, made orthogonal by Löwdin's method, and our own script averages over energy, so counts and shares are approximate.", "A shell's centre is the mean energy of the middle 80% of its filled states, over all its element's atoms, and its marks are the means around their 10% and 90% points. Its count includes its share of the bonds, so a formally empty shell has one too.", "Energies are from the Fermi level, and states are counted down to −17 eV. A shell may have gaps between its marks, so its centre is a mean and needn't be a level. Weight in a distant band can pull a mark far out, and the centre too.", "Densities of states are of both spins, and are converged to about 5%, except beside narrow peaks and in dips. Those at the Fermi level are averaged over about 0.1 eV, so beside a steep edge they take in its tail.", "The rest of the states lies in shells that aren't named, such as most elements' outer s, or in no orbital, as between the atoms. Most metals' empty p shells aren't projected on, so their neighbours' counts and shares take in part of that weight.", "The d shell of Y is wide enough to take in part of the neighbours' states, so its weight in the filled states and at the Fermi level can be too high.", "These states are calculated without spin–orbit coupling, which would split In 5p."], "structure": {"cell": {"a": 4.182, "b": 21.706, "c": 4.584}, "sites": [["Y", "4c", 0, 0.1923, 0.25], ["Zr", "4c", 0, 0.5518, 0.25], ["Zr", "4c", 0, 0.9478, 0.25], ["In", "4c", 0, 0.3409, 0.25]], "relaxed_in": "r²SCAN", "starting_structure": "a calculated one from the Alexandria database"}, "values": {"filled_shells": {"Y 4d": {"electrons_per_atom": 1.8, "centre_eV": -1.28, "lower_mark_eV": -4.7, "upper_mark_eV": -0.2}, "Zr 4d": {"electrons_per_atom": 3.0, "centre_eV": -1.2, "lower_mark_eV": -2.6, "upper_mark_eV": -0.3}, "In 5s": {"electrons_per_atom": 1.2, "centre_eV": -5.52, "lower_mark_eV": -6.4, "upper_mark_eV": -3.1}, "In 5p": {"electrons_per_atom": 2.6, "centre_eV": -1.4, "lower_mark_eV": -3.2, "upper_mark_eV": -0.3}}, "states_at_the_fermi_level_per_eV_per_atom": 0.75, "mean_states_per_eV_per_atom_in_ranges_from_the_fermi_level": {"−1.5 to 0 eV": 1.19, "−0.3 to 0 eV": 1.2, "0 to 0.3 eV": 0.68, "0 to 1.5 eV": 0.84}, "shares_at_the_fermi_level_percent": {"Zr 4d": 48, "Y 4d": 25, "In 5p": 18, "In 5s": 1, "the rest": 9}, "states_at_the_fermi_level_per_eV_per_atom_of_its_element": {"Y 4d": 0.74, "Zr 4d": 0.71, "In 5s": 0.019, "In 5p": 0.54}}, "ground_state": {"method": "r²SCAN", "program": "our DFT code", "energy_above_hull_meV_per_atom": 41, "magnetic_order": "none"}, "notes_on_the_results": {"notes": ["Within 1.5 eV of the Fermi level the density of states, per eV and atom and averaged over about 0.1 eV, is highest (1.67) at −0.45 eV. It stays above half of that from −1.08 to −0.03 eV. Within 1.5 eV of the Fermi level it is lowest (0.62) at the upper end of that range."]}, "run_times": {"this_property": ["Our DFT code, r²SCAN single point with density of states (8 atoms, 648 k-points, 3,584-point k-mesh for the density of states): 42 s on 16 vCPUs (AMD EPYC)."]}}